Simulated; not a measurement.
{"molecule": "SnO", "what": "The cross section and rate for the ionisation of tin monoxide by electrons, with its polarisability, in the gas", "formula": "OSn", "about": "Each species is calculated as one molecule in vacuum, in its lowest form found. Molecules are chosen to fill series, and some have never been made.", "series": ["The ions of MO, in the gas", "The ions of Sn(O)Hₙ, in the gas", "The ions of Sn(O)Meₙ, in the gas", "The ions of SnOFₙ, in the gas", "The ions of SnOClₙ, in the gas", "The ions of SnOBrₙ, in the gas", "The ions of SnOIₙ, in the gas", "The ions of SnO(OH)ₙ, in the gas"], "method": {"structure": "The lowest form found of the neutral, a singlet, from starts that the learned potential OrbMol-v2 proposed. It was relaxed in ωB97X-D3(BJ), in PySCF.", "cross_section": "The binary-encounter-Bethe (BEB) model of Kim and Rudd (Phys. Rev. A 50, 3954), a formula with no fitted constant, on the binding and kinetic energies of Hartree–Fock orbitals from PySCF 2.15.1. Those are in def2-TZVP. The level with the largest share (98%) of the orbital that ωB97X-D3(BJ)'s ion lacks is moved to ωB97M-V's vertical ionisation energy, as is any that lies above that, and the others keep Hartree–Fock's energies, which are often too deep. The rates depend strongly on those levels, so they're rougher than the peak. It's the total over all the ions that a collision gives, but leaves out excitation followed by autoionisation. Orbitals of like energies are listed together. Atoms beyond Ne have that basis uncontracted, and SBKJC core potentials, after Huo and Kim (Chem. Phys. Lett. 319, 576). Ionisation from those cores is left out.", "on_G₀W₀'s_levels": "The same sum, on ωB97X-D3(BJ)'s orbitals in that basis, with their binding energies from PySCF's G₀W₀ (density-fitted, by analytic continuation), and with no level moved. Each estimates a band of the photoelectron spectrum, without spin–orbit coupling, though beyond about 20 eV a real band often breaks up into satellites. Levels that DFT puts deeper than 40 eV only keep DFT's energies, and are marked so. A level's make-up is Löwdin's, in the free atoms' orbitals.", "dipole_and_polarisability": "ωB97M-V without its VV10 term, in PySCF, with all electrons in x2c-TZVPPall and diffuse functions. The polarisability is the electronic part alone, from the dipole in small static fields."}, "checks_against_measurements": ["On 13 measured peak cross sections of main-group molecules (etchants, CO2 and halides of Si, Ga, Ge and Sn), BEB on Hartree–Fock's levels is off by a mean of 1.54 Å² (20.6%), and it misses the limits that were set beforehand (20% in values, 50% in their differences, and 85% of those with the right sign). Its mean signed error is -9.8%, and its largest is 3.71 Å². Its differences between related molecules are 38% off, and 10 of the 11 that are clearly not zero have the right sign. On those 13, BEB on G₀W₀'s levels is off by 22.7%, and misses the limits too. On 7 more (alcohols, oxides of nitrogen and C2H2), which are too few to judge, the two are off by 12.5% and 20.6%, or 16.1% and 19.5% with a rough value for SiMe4.", "The rates, and the cross sections away from the peak, aren't checked.", "On 240 measured photoelectron bands up to 20 eV, of 50 small closed-shell molecules with no metal (matched in order), G₀W₀ is off by a mean of 0.24 eV (1.6%) and at most 1.0 eV, which passes the limit of 3% that was set beforehand. On 58 measured first bands of closed shells, many with heavy atoms, G₀W₀ is off by a mean of 0.15 eV (1.3%) and at most 0.5 eV, which passes the limit of 3% that was set beforehand. Radicals' aren't checked.", "On 16 measured polarisabilities (of hydrides, halides, three metallocenes and OsO4), ωB97M-V is off by a mean of 0.31 Å³ (3.6%), which passes the limit of 6% that was set beforehand, as do its trends. It had no case like this one, so this counts as unchecked."], "doubts": ["Some of these results are doubtful; see the notes after them."], "vertical_ionisation_energy_eV": {"ωB97M-V": 9.83, "PBE0-D3(BJ)": 9.82, "r²SCAN-D4": 10.02, "B2GP-PLYP-D3(BJ)": 10.18, "CCSD(T)": 10.19}, "Hartree–Fock_orbitals_[binding_eV,kinetic_eV,electrons]": [[10.5, 33.8, 2], [10.8, 48.6, 4, "moved to the ionisation energy"], [15.1, 30.0, 2], [31.7, 74.1, 2], [557.6, 794.8, 2]], "BEB_cross_section_Å²": {"10 eV": 0.0344, "12 eV": 0.642, "15 eV": 1.59, "20 eV": 3.03, "30 eV": 4.69, "50 eV": 5.85, "70 eV": 6.0, "100 eV": 5.72, "200 eV": 4.44, "500 eV": 2.57, "1000 eV": 1.54}, "its_peak": {"eV": 66, "Å²": 6.01}, "BEB_rate_coefficient_for_Maxwellian_electrons_m³_per_s": {"kT = 2 eV": {"value": 2.8e-16, "with_the_methods'_highest_and_lowest_ionisation_energies": [2.4e-16, 2.8e-16]}, "kT = 3 eV": {"value": 2e-15, "with_the_methods'_highest_and_lowest_ionisation_energies": [1.8e-15, 2e-15]}, "kT = 5 eV": {"value": 1.1e-14, "with_the_methods'_highest_and_lowest_ionisation_energies": [1.1e-14, 1.1e-14]}, "kT = 10 eV": {"value": 5e-14, "with_the_methods'_highest_and_lowest_ionisation_energies": [4.8e-14, 5e-14]}}, "on_G₀W₀'s_levels": {"G₀W₀_levels_[binding_eV,kinetic_eV,electrons,make-up]": [[10.0, 41.9, 2, "60% O 2p"], [10.0, 48.9, 4, "81% O 2p"], [14.2, 25.2, 2, "63% Sn 5s, 26% O 2p"], [26.4, 74.6, 2, "83% O 2s"], [521.5, 794.0, 2, "100% O 1s", "DFT's"]], "BEB_cross_section_Å²": {"12 eV": 0.628, "15 eV": 1.59, "20 eV": 3.05, "30 eV": 4.76, "50 eV": 5.98, "70 eV": 6.14, "100 eV": 5.86, "200 eV": 4.56, "500 eV": 2.64, "1000 eV": 1.59}, "its_peak": {"eV": 66, "Å²": 6.14}, "BEB_rate_coefficient_for_Maxwellian_electrons_m³_per_s": {"kT = 2 eV": 2.8e-16, "kT = 3 eV": 2e-15, "kT = 5 eV": 1.1e-14, "kT = 10 eV": 5.1e-14}, "agreement": "Its first level, at 10.02 eV, is 2% above ωB97M-V's vertical ionisation energy. Its peak is 2% above that on Hartree–Fock's levels, and its rate at kT = 3 eV is 1% below theirs."}, "in_ωB97M-V": {"dipole_moment_D": 4.5, "mean_polarisability_Å³": 6.18}, "atoms_in_ωB97X-D3(BJ)_Å": "Sn 0.000 0.000 0.000; O -0.148 -1.550 0.924", "notes_on_the_results": {"doubts": ["ωB97M-V is 0.36 eV from CCSD(T) for the vertical ionisation energy, so the main value is unsure."]}, "run_times": ["ωB97X-D3(BJ) relaxations of a neutral species, with its vibrations, and its single points in four functionals and with spin–orbit coupling, and its ions at that structure, its Hartree–Fock orbitals and its dipole in small fields, in PySCF (2 atoms): 92 s on 4 vCPUs (Intel Xeon).", "ωB97X-D3(BJ) single points of a neutral and its cation, with the neutral's Hartree–Fock orbitals and G0W0 levels, in PySCF (2 atoms): 14 s on 4 vCPUs (Intel Xeon)."]}